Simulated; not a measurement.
{"formula": "CaNi2(P2O7)2", "space_group": "P1", "property": "magnetic ground state among collinear orders", "method": {"name": "r²SCAN+U (U = 2.4 eV on Ni)", "program": "dft", "known_error": "On oxides and halides with a U in our tests, it told rightly whether a magnet has a net moment or is an antiferromagnet in 158 of 184, missed measured ordered moments by 0.3 μB on average, and gave an order to 10 of 11 that really have none. Its competing phases and elements may have used one too. Put on one zero, their energies agreed within 0.13 meV per atom in nine of ten, but about one magnetic run in fifty ended in another state."}, "notes": ["The moments are spins alone, and a site's is that within a sphere whose radius is about 0.4 of its atom's shortest bond.", "A label such as Ni1 counts that element's sites, in the structure's order.", "In our tests on oxides, the gap in r²SCAN with a U missed measured ones by 0.5 eV on average, and was about as often too wide as too narrow."], "caution": "Some of these results are doubtful; see the notes after them.", "values": {"magnetic_order": "antiferromagnetic", "kind_of_order_is_decided_in_this_method": true, "net_moment_μB_per_formula_unit": 0.0, "site_moments_μB": {"Ni1": [1.8, -1.8], "Ni2": [1.76, -1.76], "O1": [0.05, -0.05], "O2": [0.06, -0.06], "O4": [0.32, -0.32], "O6": [0.16, -0.16], "O7": [0.13, -0.13], "O9": [0.31, -0.31], "O10": [0.08, -0.08], "O11": [0.04, -0.04], "O12": [0.34, -0.34], "O13": [0.05, -0.05]}, "list_of_orders": [{"order": "the ground state's order (spins opposed in none of the Ni1–Ni2 pairs at 3.16 Å, all at 5.15 Å and all at 5.27 Å)", "energy_meV_per_magnetic_atom": -4.3}, {"order": "spins opposed in none of the Ni1–Ni2 pairs at 3.16 Å, none at 5.15 Å and all at 5.27 Å", "energy_meV_per_magnetic_atom": -3.4}, {"order": "spins opposed in none of the Ni1–Ni2 pairs at 3.16 Å, all at 5.15 Å and none at 5.27 Å", "energy_meV_per_magnetic_atom": -2.7}, {"order": "parallel spins", "energy_meV_per_magnetic_atom": 0}, {"order": "spins opposed in all of the Ni1–Ni2 pairs at 3.16 Å, none at 5.15 Å and all at 5.27 Å", "energy_meV_per_magnetic_atom": 2.6}]}, "structure": {"cell": {"a": 6.425, "b": 6.437, "c": 6.544, "alpha": 67.09, "beta": 84.11, "gamma": 88.51}, "sites": [["Ca", "1a", -0.0119, -0.0012, -0.0087], ["Ni", "1a", 0.452, 0.971, 0.6439], ["Ni", "1a", 0.7405, 0.5503, 0.8487], ["P", "1a", 0.2318, 0.5103, 0.9634], ["P", "1a", 0.474, 0.0913, 0.1132], ["P", "1a", 0.7164, 0.4312, 0.3804], ["P", "1a", 0.9575, 0.0028, 0.5176], ["O", "1a", 0.002, 0.8919, 0.3572], ["O", "1a", 0.0542, 0.4479, 0.8618], ["O", "1a", 0.1385, 0.0213, 0.6416], ["O", "1a", 0.1497, 0.6483, 0.097], ["O", "1a", 0.3148, 0.2811, 0.1354], ["O", "1a", 0.3778, 0.0001, 0.9594], ["O", "1a", 0.4234, 0.6307, 0.8067], ["O", "1a", 0.49, 0.93, 0.3478], ["O", "1a", 0.511, 0.3007, 0.4856], ["O", "1a", 0.681, 0.2121, 0.9964], ["O", "1a", 0.7174, 0.6003, 0.1445], ["O", "1a", 0.7603, 0.5254, 0.5518], ["O", "1a", 0.7707, 0.9002, 0.6986], ["O", "1a", 0.8928, 0.2568, 0.372]], "relaxed_in": "r²SCAN+U (U = 2.4 eV on Ni)", "starting_structure": "a calculated one from the Alexandria database"}, "ground_state": {"method": "r²SCAN+U", "program": "dft", "energy_above_hull_meV_per_atom": 109}, "notes_on_the_results": {"notes": ["By their coarse meshes of k-points, the list's energies can be several meV off.", "Spins are parallel out to 4.89 Å, and opposed in all of the Ni1–Ni2 pairs at 5.16 Å and in all at 5.26 Å. The spins form alternating (1 0 −1) layers, 4.2 Å apart.", "This is the lowest state found from 17 collinear starts. The list's distances and energies, per Ni, are from rougher runs with fewer k-points, on the structure relaxed from parallel spins. With the two compared states relaxed and with the full k-points, this state lies 5.3 meV per Ni below parallel spins. The list leaves out further states, from +5.2 up.", "The electrons with a U may settle in several states, and this is the lowest that a search found in this cell."]}}